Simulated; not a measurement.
{"formula": "Cd7ZnTe8", "space_group": "F-43m", "property": "core-level binding energy in X-ray photoemission", "of": {"line": "Cd 3d5/2"}, "method": {"name": "HSE06 without the valence electrons' spin–orbit coupling, with a core electron taken out of one atom in a supercell of 64 atoms, and the valence electrons relaxed (ΔSCF)", "program": "dft", "known_error": "In our tests without moments, this calculation in HSE06 put 15 measured lines of elements past Ti too low by 0.4 to 2.8 eV, so only differences between one element's crystals should be set against measurements."}, "notes": ["The hole leaves the supercell charged. The DFT code adds 0.21 eV for its periodic images, with the electrons' permittivity of 7.6 that it gives in r²SCAN.", "Counted from the valence band's top, an energy tells as much of that top as of the atom's charge, and a spectrum that is counted from the Fermi level would lie higher.", "If the valence band's top is mainly of the p states of Te, spin–orbit coupling would raise it, and the energy with it, by tenths of an eV.", "The sites of Cd are numbered as the structure lists them, and a value without a site is the mean over its atoms.", "The energies are the calculation's own, with no measured line to set their scale. In the supercell, the DFT code's search for a lower state of the electrons was off. Satellites, vibrations and surfaces are left out.", "The remaining notes are on the crystal's structure and ground state.", "Without spin–orbit coupling, a narrow gap in r²SCAN+rVV10 of a compound of Sb, Te, Hg or Tl can be too wide as well as too narrow.", "With spin–orbit coupling a gap in r²SCAN+rVV10 is usually too narrow, so it needn't be nearer the real one than the gap without."], "caution": "The crystal's structure or ground state is in some doubt; see the notes after the results.", "values": {"binding_energy_from_the_valence_band_top_eV": 402.13, "binding_energy_from_the_valence_band_top_by_site_eV": {"Cd1": 402.07, "Cd2": 402.14}, "counted_from": "the valence band's top"}, "structure": {"cell": {"a": 12.924}, "sites": [["Cd", "4a", 0, 0, 0], ["Cd", "24g", 0.0015, 0.25, 0.25], ["Zn", "4b", 0.5, 0.5, 0.5], ["Te", "16e", 0.3804, 0.3804, 0.3804], ["Te", "16e", 0.8749, 0.8749, 0.8749]], "relaxed_in": "r²SCAN+rVV10", "starting_structure": "an ordered model of a disordered alloy, made by putting other elements into a structure from the Materials Project or the Crystallography Open Database and relaxing it with the learned potential PET-OMat"}, "ground_state": {"method": "r²SCAN+rVV10", "program": "dft", "energy_above_hull_meV_per_atom": 7, "magnetic_order": "none"}, "notes_on_the_results": {"notes": ["The same calculation in plain r²SCAN gives a mean of 404.64 eV. Part of that difference is the core's own, and alike in all of the element's crystals.", "The remaining notes are on the crystal's structure and ground state.", "The ground state's band edges weren't searched for again with spin–orbit coupling, so its gap with that may be too wide."]}, "run_times": {"this_property": ["HSE06 single point (16 atoms, 16 k-points): 32 s on 16 vCPUs (AMD EPYC).", "r²SCAN DFPT permittivity and Born charges with their ground state (16 atoms, 4×4×4 k-mesh, 6×6×6 k-mesh for the density and further k-points of its own for the field's response): 65 s on 16 vCPUs (AMD EPYC).", "pydefect, image-charge correction: 2 s on 4 vCPUs (AMD EPYC).", "HSE06 ΔSCF core-level binding energy from a ground state and a spin-polarised core-hole run, 2 runs (64 atoms, 4 k-points): 33 to 93 min each on 32 vCPUs (Intel Xeon).", "r²SCAN+rVV10 single point (16 atoms, 16 k-points): 11 s on 4 vCPUs (AMD EPYC).", "r²SCAN single point (16 atoms, 16 k-points): 7 s on 4 vCPUs (AMD EPYC).", "r²SCAN ΔSCF core-level binding energy from a ground state and a spin-polarised core-hole run, 2 runs (64 atoms, 4 k-points): 2.0 to 3.0 min each on 16 vCPUs (AMD EPYC).", "Together these used 69 vCPU-hours."]}}